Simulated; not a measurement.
{"formula": "LaScAs", "space_group": "P4/nmm", "property": "electric field gradients and quadrupole couplings", "method": {"name": "r²SCAN+rVV10", "program": "dft", "known_error": "In our tests on 74 crystals, none a known magnet or with a U, 83 quadrupole couplings lay typically 10% from the measured ones, but small ones can be far off, and in four salts with nearly degenerate d orbitals Fe's Mössbauer splittings were mostly 1.6 to 3 times too large."}, "notes": ["The gradients are for atoms at rest. Vzz is the tensor's principal value of largest size. A coupling is the size of eQVzz/h, for the isotope's tabulated quadrupole moment Q (Stone, IAEA, INDC(NDS)-0833, 2021).", "The gradients are those of the magnetic state, whose order, uneven filling of the orbitals or slight distortion can give a site a gradient or an asymmetry that the structure's symmetry forbids. Where it makes a site's atoms differ, the largest is given. An NQR line leaves out the hyperfine field of that order, which would split it.", "The remaining notes are on the crystal's structure and ground state.", "r²SCAN+rVV10 can give a metal moments that are too large, or that the real one lacks, and can choose the wrong order."], "caution": "Some of these results are doubtful; see the notes after them.", "structure": {"origin_choice": 2, "cell": {"a": 4.216, "c": 8.372}, "sites": [["La", "2c", 0.25, 0.25, 0.354], ["Sc", "2a", 0.75, 0.25, 0], ["As", "2c", 0.25, 0.25, 0.7671]], "relaxed_in": "r²SCAN+rVV10", "starting_structure": "a calculated one from the Alexandria database"}, "values": {"sites": {"La": {"Vzz_1e21_V_per_m2": -1.49, "asymmetry": 0.0, "isotope": "139La", "quadrupole_coupling_size_MHz": 7.42, "highest_NQR_line_MHz": 1.59}, "Sc": {"Vzz_1e21_V_per_m2": -0.95, "asymmetry": 0.0, "isotope": "45Sc", "quadrupole_coupling_size_MHz": 5.08, "highest_NQR_line_MHz": 1.09}, "As": {"Vzz_1e21_V_per_m2": 3.31, "asymmetry": 0.0, "Vzz_axis": "along c", "isotope": "75As", "quadrupole_coupling_size_MHz": 24.9, "highest_NQR_line_MHz": 12.4}}}, "ground_state": {"method": "r²SCAN+rVV10", "program": "dft", "energy_above_hull_meV_per_atom": 33, "magnetic_order": "ferromagnetic", "kind_of_order_is_decided_in_this_method": false}, "notes_on_the_results": {"notes": ["By Löwdin's projections, As's p orbital along the axis of Vzz holds 1.33 electrons, and the two across it 1.32 each on average. These counts move charge from anions to cations, so they compare only between sites with like neighbours, and to about 0.03 electron. In our tests an imbalance of under 0.2 electron followed the gradient poorly.", "At La and Sc, a coarser mesh of k-points may change the gradient by up to a quarter, or by 0.04 × 10²¹ V/m² where it is small.", "The remaining notes are on the crystal's structure and ground state.", "The magnetic order is undecided, since a rougher run with opposed spins, which are slight within the atomic spheres, ended near or below parallel spins and wasn't followed up."]}, "run_times": {"this_property": ["r²SCAN+rVV10 single point with electric field gradients, 2 runs (6 atoms, spin-polarised): 31 s (1,210 k-points) and 60 s (2,700 k-points) on 16 vCPUs (AMD EPYC).", "r²SCAN+rVV10 single point (6 atoms, 576 k-points, spin-polarised): 74 s on 4 vCPUs (AMD EPYC).", "Together these used 29 vCPU-minutes."]}}